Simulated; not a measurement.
{"series": "Core levels after adsorption of compounds of Ti on Mo(110), with half a layer of O in threefold hollows (2×1)", "what_changes": "the ligands", "about": "These values are gathered from the members' own records, and the series may have further members that aren't given here. A pair of members is compared in the methods that have both. The methods disagree on it if two put it in opposite orders, each by more than any stated margin, and it's otherwise too close to tell if one is within that margin. Signs are counted likewise. A percentage is null where the mean size is within the margin. Agreement between methods doesn't show that they're right.", "quantities": [{"quantity": "Ti 2p3/2 binding energy from the Fermi level, in eV", "methods_and_checks": ["Plane-wave PAW DFT in VASP 6.6.1, as the difference of total energies with and without a core hole, corrected on a surface for the hole's periodic images. Each functional takes the same structure, which r²SCAN+rVV10 in our DFT code relaxed, mostly from a learned potential's proposal. Each element's binding energies are tied to one measured line, so the functionals' agreement on their size shows little, and it's their changes between members that test them. The runs have a frozen core, and on our test molecules r²SCAN's 2p shifts of Al, Si, P and S were on average 6 to 7% larger than all-electron PySCF's, by up to 0.6 eV, and some metals' were off by as large a share or more. A small shift whose initial- and final-state parts nearly cancel can be off by a larger one. A member with unlike atoms of an element gives the sort that its note names. Unless the quantity names an element, that atom can be of another element from one member to the next, as the one that binds comes first. Outside metals each face has its own zero, its vacuum level, so a change of binding energy between faces includes that of their potentials, and spectra wouldn't show it as it stands. Members can differ in their site and coverage, and their own records have the known errors."], "members": [{"member": "TiCl4", "note": "2p3/2 of Ti in TiCl4, bonded to 4 Cl, and to 2 O of the surface; its own record has a doubt; its sort is unchecked against measurements. The runs have no spin, and for such a Ti cases with and without spin compare poorly.", "RPBE": 455.68, "PBEsol": 455.66}, {"member": "Ti(NMe2)4", "note": "2p3/2 of Ti in Ti(NMe2)4, bonded to 4 N, and to 2 O of the surface; its own record has a doubt; its sort is unchecked against measurements. The runs have no spin, and for such a Ti cases with and without spin compare poorly.", "RPBE": 455.43, "PBEsol": 455.35}]}, {"quantity": "shift of the named atom's line from the free molecule's, in eV", "methods_and_checks": ["Plane-wave PAW DFT in VASP 6.6.1, as the difference of total energies with and without a core hole, corrected on a surface for the hole's periodic images. Each functional takes the same structure, which r²SCAN+rVV10 in our DFT code relaxed, mostly from a learned potential's proposal. Each element's binding energies are tied to one measured line, so the functionals' agreement on their size shows little, and it's their changes between members that test them. The runs have a frozen core, and on our test molecules r²SCAN's 2p shifts of Al, Si, P and S were on average 6 to 7% larger than all-electron PySCF's, by up to 0.6 eV, and some metals' were off by as large a share or more. A small shift whose initial- and final-state parts nearly cancel can be off by a larger one. A member with unlike atoms of an element gives the sort that its note names. Unless the quantity names an element, that atom can be of another element from one member to the next, as the one that binds comes first. Outside metals each face has its own zero, its vacuum level, so a change of binding energy between faces includes that of their potentials, and spectra wouldn't show it as it stands. Members can differ in their site and coverage, and their own records have the known errors."], "members": [{"member": "TiCl4", "note": "2p3/2 of Ti in TiCl4, bonded to 4 Cl, and to 2 O of the surface; counted from free TiCl4's Ti bonded to 4 Cl; its own record has a doubt; its sort is unchecked against measurements. The runs have no spin, and for such a Ti cases with and without spin compare poorly.", "RPBE": -4.01, "PBEsol": -3.73}, {"member": "Ti(NMe2)4", "note": "2p3/2 of Ti in Ti(NMe2)4, bonded to 4 N, and to 2 O of the surface; counted from free Ti(NMe2)4's Ti bonded to 4 N; its own record has a doubt; its sort is unchecked against measurements. The runs have no spin, and for such a Ti cases with and without spin compare poorly.", "RPBE": -0.07, "PBEsol": 0.2}]}, {"quantity": "shift from the substrate's own line, of a surface atom that the species has changed, in eV", "methods_and_checks": ["Plane-wave PAW DFT in VASP 6.6.1, as the difference of total energies with and without a core hole, corrected on a surface for the hole's periodic images. Each functional takes the same structure, which r²SCAN+rVV10 in our DFT code relaxed, mostly from a learned potential's proposal. Each element's binding energies are tied to one measured line, so the functionals' agreement on their size shows little, and it's their changes between members that test them. The runs have a frozen core, and on our test molecules r²SCAN's 2p shifts of Al, Si, P and S were on average 6 to 7% larger than all-electron PySCF's, by up to 0.6 eV, and some metals' were off by as large a share or more. A small shift whose initial- and final-state parts nearly cancel can be off by a larger one. A member with unlike atoms of an element gives the sort that its note names. Unless the quantity names an element, that atom can be of another element from one member to the next, as the one that binds comes first. Outside metals each face has its own zero, its vacuum level, so a change of binding energy between faces includes that of their potentials, and spectra wouldn't show it as it stands. Members can differ in their site and coverage, and their own records have the known errors."], "members": [{"member": "TiCl4", "note": "3d5/2 of surface Mo bonded to O and 10 Mo, and to Cl of the species; its own record has a doubt; its sort is unchecked against measurements", "r²SCAN": 0.19, "RPBE": 0.15, "PBEsol": 0.15}, {"member": "Ti(NMe2)4", "note": "3d5/2 of surface Mo bonded to O and 10 Mo, and to N of the species; its sort is unchecked against measurements", "r²SCAN": 0.31, "RPBE": 0.26, "PBEsol": 0.26}], "agreement": {"margin": 0.1, "all methods": {"on_each_member's_sign": {"agree": 2, "disagree": 0}, "on_each_pair's_order": {"agree": 1, "disagree": 0}}, "RPBE against r²SCAN": {"on_each_member's_sign": {"agree": 2, "disagree": 0}, "on_each_pair's_order": {"agree": 1, "disagree": 0}, "mean_difference": -0.045, "mean_absolute_difference_as_percent_of_the_mean_size": 18.0, "mean_absolute_difference_in_changes_between_members_as_percent_of_their_mean_size": 8.3}, "PBEsol against r²SCAN": {"on_each_member's_sign": {"agree": 2, "disagree": 0}, "on_each_pair's_order": {"agree": 1, "disagree": 0}, "mean_difference": -0.045, "mean_absolute_difference_as_percent_of_the_mean_size": 18.0, "mean_absolute_difference_in_changes_between_members_as_percent_of_their_mean_size": 8.3}}}]}